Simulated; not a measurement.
{"formula": "WC", "space_group": "P-6m2", "property": "relaxed structure and ground state", "method": {"name": "revPBE+D3", "program": "dft", "in_general": "The crystal is relaxed with density functional theory in a plane-wave PAW code, using revPBE+D3, with spin. That is revPBE, a GGA functional, with the D3(BJ) correction for dispersion forces. DFT starts from a learned potential's guess (PET-MAD or PET-OMat) where that lies near the starting structure, and from the starting structure too where the guess goes far. A few collinear magnetic orders are tried wherever a moment survives, and the relaxation keeps the starting symmetry unless such an order lowers it. All this is at 0 K, for perfectly ordered crystals, without zero-point energy, spin–orbit coupling or a Hubbard U."}, "structure": {"cell": {"a": 2.893, "c": 2.827}, "sites": [["W", "1a", 0, 0, 0], ["C", "1d", "1/3", "2/3", 0.5]], "relaxed_in": "revPBE+D3", "starting_structure": "a measured one from the Crystallography Open Database", "before_relaxation": {"space_group": "P-6m2", "cell": {"a": 2.906, "c": 2.838}, "sites": [["W", "1a", 0, 0, 0], ["C", "1d", "1/3", "2/3", 0.5]]}}, "values": {"volume_Å3_per_atom": 10.24, "density_g_per_cm3": 15.88, "formation_energy_eV_per_atom": -0.21, "band_gap_eV": 0.0, "magnetic_order": "none"}, "measured": ["Measured at 300 K: a = 2.906 Å and c = 2.838 Å (Litasov et al., Journal of Applied Physics, 2010; COD 1501516). The relaxed volume is 1.3% smaller."], "notes_on_the_results": {"notes": ["Relaxed WC: space group P-6m2, 2 atoms in the primitive cell, 10.24 Å³ per atom, 15.88 g/cm³", "Neighbours: W has 6 C at 2.19 Å and 8 W (2 at 2.83 and 6 at 2.89 Å) [WC₆ trigonal prism]. C has 6 W at 2.19 Å.", "Formation energy: −0.210 eV per atom, from bcc W (space group Im-3m) and graphite (space group P6_3/mmc).", "Magnetism: no moments. No lower state came from starting with parallel spins.", "Band gap (revPBE+D3): none, so it is a metal. Its electrons could fill whole bands, but these overlap the next by at least 1.29 eV. The density of states at the Fermi level, averaged over about 0.1 eV, is 0.15 per eV per atom."]}, "run_times": {"this_calculation": ["revPBE+D3 single point, 4 runs (2 atoms): from 4 s (15×15×15 k-mesh, light settings) to 15 s (15×15×15 k-mesh, spin-polarised, light settings) on 4 vCPUs (Intel Xeon), summing to 28 s.", "revPBE+D3 relaxation, 2 runs (2 atoms): 46 s (5,202 k-points, 6 steps) and 50 s (23×23×23 k-mesh, 4 steps) on 4 vCPUs (Intel Xeon).", "revPBE+D3 single point with band energies (2 atoms, 14×14×14 k-mesh, bands at 696 k-points): 5 s on 4 vCPUs (Intel Xeon).", "s-dftd3, D3 dispersion energies at several volumes (2 atoms): 1 s on 4 vCPUs (AMD EPYC).", "Together these used 8.7 vCPU-minutes."]}}